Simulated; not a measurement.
{"formula": "AgGaSe2", "space_group": "I-42d", "property": "Seebeck coefficient against doping and temperature", "of": {"carriers": "holes"}, "method": {"name": "Boltzmann equation at a constant relaxation time, on r²SCAN's bands with spin–orbit coupling and without rVV10", "program": "The DFT code and BoltzTraP2 26.3.1", "known_error": "In our tests on 18 doped crystals with gaps under 1 eV in r²SCAN, it missed 76 measured coefficients by 24 μV/K in the median, and nine in ten by under 100."}, "notes": ["BoltzTraP2 interpolated the bands from 491 k-points that symmetry leaves distinct, and misses further points near the edges by about 1 meV.", "Each mass is that of one parabolic band with as many holes and the same conductivity or Seebeck coefficient. Those are of the holes alone, and count the undoped crystal's own among them.", "The values without an axis are for grains of all orientations side by side.", "While one sign of carrier conducts, the coefficient depends on how the relaxation time changes with energy, and not on its length. The second set of values has scattering in proportion to the density of states, which in doped crystals missed measurements by more, nearly always falling short, and sometimes had the wrong sign.", "Doping only moves the Fermi level in the static crystal's bands, which is crude at 10²¹ per cm³. Phonon drag and polarons are left out, and whether the crystal can be so doped or so heated isn't calculated.", "The remaining notes are on the crystal's structure and ground state.", "r²SCAN+rVV10 puts Cu's and Ag's filled d levels too high, so such a compound's gap is typically 0.6 to 1.1 eV too narrow, and can close."], "caution": "Some of these results are doubtful; see the notes after them.", "structure": {"cell": {"a": 5.989, "c": 10.916}, "sites": [["Ag", "4a", 0, 0, 0], ["Ga", "4b", 0, 0, 0.5], ["Se", "8d", 0.2813, 0.25, 0.125]], "relaxed_in": "r²SCAN+rVV10", "starting_structure": "a calculated one from the Open Quantum Materials Database"}, "values": {"net_doping_per_cm3": [1e+18, 1e+19, 1e+20, 1e+21], "seebeck_coefficient_microvolt_per_K": {"300 K": [436, 251, 126, 63], "600 K": [602, 407, 235, 112], "900 K": [526, 496, 309, 150]}, "seebeck_coefficient_with_scattering_by_density_of_states_microvolt_per_K": {"300 K": [339, 153, 31, 5], "600 K": [465, 273, 103, 18], "900 K": [-397, 311, 173, 46]}, "seebeck_coefficient_by_axis_microvolt_per_K": {"a": {"300 K": [470, 282, 141, 63], "600 K": [624, 428, 248, 114], "900 K": [537, 508, 318, 153]}, "c": {"300 K": [404, 219, 102, 63], "600 K": [569, 376, 212, 109], "900 K": [504, 475, 292, 144]}}, "conductivity_over_relaxation_time_1e18_per_ohm_m_s": {"300 K": [0.053, 0.5, 3.9, 26], "600 K": [0.036, 0.35, 3.2, 23], "900 K": [0.031, 0.27, 2.5, 20]}, "conductivity_over_relaxation_time_by_axis_1e18_per_ohm_m_s": {"a": {"300 K": [0.038, 0.38, 3.6, 27], "600 K": [0.032, 0.32, 3.1, 24], "900 K": [0.03, 0.26, 2.5, 21]}, "c": {"300 K": [0.083, 0.74, 4.4, 24], "600 K": [0.043, 0.42, 3.4, 22], "900 K": [0.033, 0.28, 2.6, 19]}}, "undoped_seebeck_coefficient_microvolt_per_K": {"600 K": -522, "900 K": -364}, "undoped_seebeck_coefficient_with_scattering_by_density_of_states_microvolt_per_K": {"600 K": -702, "900 K": -456}, "undoped_seebeck_coefficient_by_axis_microvolt_per_K": {"a": {"600 K": -534, "900 K": -363}, "c": {"600 K": -502, "900 K": -368}}, "undoped_conductivity_over_relaxation_time_1e18_per_ohm_m_s": {"600 K": 0.00098, "900 K": 0.031}, "undoped_conductivity_over_relaxation_time_by_axis_1e18_per_ohm_m_s": {"a": {"600 K": 0.00094, "900 K": 0.03}, "c": {"600 K": 0.0011, "900 K": 0.033}}, "undoped_carriers_of_each_sign_per_cm3": {"600 K": 3800000000000000.0, "900 K": 1.4e+17}, "fermi_level_below_the_valence_band_top_eV": {"300 K": [-0.06, 0.0, 0.09, 0.25], "600 K": [-0.21, -0.09, 0.04, 0.22], "900 K": [-0.4, -0.22, -0.04, 0.18]}, "conductivity_mass_in_electron_masses": {"300 K": [0.53, 0.57, 0.73, 1.1], "600 K": [0.79, 0.8, 0.88, 1.2], "900 K": [1.1, 1.1, 1.1, 1.4]}, "seebeck_mass_in_electron_masses": {"300 K": [0.64, 0.69, 1.0, 2.1], "600 K": [1.2, 1.2, 1.4, 2.1], "900 K": [1.6, 1.6, 1.7, 2.0]}, "highest_power_factor_over_relaxation_time_1e10_W_per_m_K2_s": {"300 K": 10, "600 K": 29, "900 K": 45}, "doping_at_that_power_factor_per_cm3": {"300 K": 9e+20, "600 K": 9e+20, "900 K": 1e+21}, "seebeck_coefficient_at_that_power_factor_microvolt_per_K": {"300 K": 67, "600 K": 120, "900 K": 150}, "with_a_coefficient_of_at_least_100_microvolt_per_K": {"highest_power_factor_over_relaxation_time_1e10_W_per_m_K2_s": {"300 K": 7.9}, "doping_at_that_power_factor_per_cm3": {"300 K": 2e+20}, "seebeck_coefficient_at_that_power_factor_microvolt_per_K": {"300 K": 101}}, "gap_of_these_bands_eV": 0.84}, "ground_state": {"method": "r²SCAN+rVV10", "program": "dft", "energy_above_hull_meV_per_atom": 0, "magnetic_order": "none"}, "notes_on_the_results": {"notes": ["The undoped crystal's own electrons and holes change the coefficient by 10 μV/K or more up to 10¹⁸ per cm³ at 900 K, and the second set's often at heavier doping and lower temperature too. Those values hang on the gap, and on giving electrons and holes the same relaxation time. r²SCAN usually makes a gap too narrow. HSE06 gives these bands a gap of 1.41 eV.", "The bands have a gap of 0.84 eV, against a gap of 0.88 eV without spin–orbit coupling.", "Within 0.3 eV of their top, the valence bands have maxima at Γ (one valley) and at Γ (one valley, 0.23 eV lower).", "The undoped values hang on the gap, and the coefficient above all on the assumption that electrons and holes have the same relaxation time. At 600 K they hold only for a perfect crystal, since a real one's defects can outnumber so few carriers. At 300 K the gap is too wide for the sums to give them.", "The highest power factor is sought among the dopings of 10¹⁷ to 10²¹ per cm³ that give the coefficient the carriers' own sign, and leave the Fermi level within 0.5 eV of the gap. At 900 K it is still rising at one of those limits. At 300 K its coefficient is under 100 μV/K in size, so the carriers' own conduction of heat would leave a poor thermoelectric.", "The remaining notes are on the crystal's structure and ground state.", "The crystal's relaxation began in space group Cc with 8 atoms in the primitive cell, and ended within 0.03 Å of the higher symmetry of space group I-42d.", "An estimate puts this formula's other structure higher. It rests on a stored DFT result in the DFT code's r²SCAN+rVV10."]}, "run_times": {"this_property": ["r²SCAN single point, 2 runs (8 atoms): 10 s (60 k-points) and 26 s (200 k-points) on 4 vCPUs (AMD EPYC).", "r²SCAN single point with band energies (8 atoms, 120 k-points, bands at 172 k-points): 15 s on 16 vCPUs (AMD EPYC).", "r²SCAN single point with band energies (8 atoms, 120 k-points, bands at 5 k-points): 19 s on 4 vCPUs (AMD EPYC).", "r²SCAN+SOC single point with band energies, 4 runs (8 atoms, 5×5×5 k-mesh): from 24 s (bands at 42 k-points) to 62 s (bands at 225 k-points) on 16 vCPUs (AMD EPYC), summing to 3.0 min.", "BoltzTraP2, band interpolation and Boltzmann transport (8 atoms, 10 bands, 491 irreducible k-points): 29 s on 4 vCPUs (AMD EPYC).", "BoltzTraP2, band interpolation and search for valleys (8 atoms, 10 bands, 491 irreducible k-points): 21 s on 4 vCPUs (AMD EPYC).", "Together these used 60 vCPU-minutes."]}}